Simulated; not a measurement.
{"formula": "Mn3O2(BO3)", "space_group": "Pbam", "property": "relaxed structure and formation energy", "method": {"name": "r²SCAN+U (U = 1.7 eV on Mn)", "program": "dft", "known_error": "On oxides and halides with a U in our tests, it missed measured formation enthalpies by 0.03 eV per atom and volumes by 1% on average. Its competing phases and elements may have used any of our builds. Put on one zero, their energies agreed within 0.13 meV per atom in nine of ten, but about one magnetic run in fifty ended in another state."}, "notes": ["A learned potential took the relaxation's first steps, and DFT finished it. No distortion of lower symmetry was looked for, except any that an order of spins or orbitals brings, so the crystal may be unstable against one.", "The hull is built from a list of measured and predicted phases of these elements, in the same method. Most of those were relaxed by a learned potential and then loosely by DFT, which in a few left the potential's cell as it was.", "The energies of the metals with a U, and of O₂, F₂ and Cl₂, each have a shift that is fitted to measured formation enthalpies.", "A label such as Mn1 counts that element's sites, in the structure's order.", "The formation energy is relative to Mn's fitted energy, α-rhombohedral B and O₂'s fitted energy.", "Its gap is called direct or indirect in the zone of the magnetic cell, which is twice as large as the crystal's primitive cell and folds its bands.", "In our tests on oxides of divalent Mn or Ni, the gap in r²SCAN with a U was mostly too narrow, by up to 1.8 eV.", "r²SCAN+U can choose the wrong magnetic order, or give one to a crystal that really has none."], "caution": "Some of these results are doubtful; see the notes after them.", "values": {"formation_energy_eV_per_atom": -2.243, "energy_above_hull_meV_per_atom": 0, "band_gap_eV": 0.67, "gap_is_direct": false, "least_direct_gap_eV": 0.68, "density_g_per_cm3": 4.57, "volume_Å3_per_atom": 10.32, "magnetic_order": "antiferromagnetic", "kind_of_order_is_decided_in_this_method": true, "net_moment_μB_per_formula_unit": 0.0, "dimensions_of_bonding": 3, "is_polar": false, "nearest_neighbours_Å": {"B–O": 1.38, "Mn–O": 1.96}, "neighbours": {"Mn1, Mn2 and Mn4": "6 O at 2.03 to 2.23 Å [MnO₆ octahedron, angles 81 to 99°]", "Mn3": "6 O at 1.96 to 2.25 Å [MnO₆ octahedron, uneven bonds, angles 81 to 101°]", "B": "3 O (2 at 1.38 and 1 at 1.39 Å)", "O1, O2 and O3": "1 B at 1.38 to 1.39 Å and 3 Mn at 2.17 to 2.25 Å", "O4": "4 Mn (2 at 1.96, 1 at 2.03 and 1 at 2.14 Å)", "O5": "5 Mn (2 at 2.03, 2 at 2.16 and 1 at 2.23 Å)"}, "shortest_distances_of_other_pairs_Å": {"Mn–Mn": 2.84}, "lowest_mixture_of_other_formulas": [{"formula": "Mn3(BO3)2", "space_group": "Pnnm", "share_of_atoms": 0.611, "formation_energy_eV_per_atom": -2.359}, {"formula": "Mn3O4", "space_group": "I4_1/amd", "share_of_atoms": 0.389, "formation_energy_eV_per_atom": -2.061}], "energy_above_that_mixture_meV_per_atom": 0}, "measured": ["Measured at an unlisted temperature: a = 9.260 Å, b = 12.415 Å and c = 3.050 Å (Zeitschrift für Naturforschung B 51, 1433, 1996; COD 7209469). The relaxed volume is 6.0% larger. In the measured cell, the relaxed fractional coordinates put every atom within 0.12 Å of its measured place.", "Measured: volume 9.74 Å³/atom (diffraction)."], "structure": {"cell": {"a": 9.496, "b": 12.916, "c": 3.029}, "sites": [["Mn", "2a", 0, 0, 0], ["Mn", "2d", 0, 0.5, 0.5], ["Mn", "4g", 0.2446, 0.386, 0], ["Mn", "4h", 0.0037, 0.2263, 0.5], ["B", "4g", 0.2261, 0.6386, 0], ["O", "4g", 0.1275, 0.1392, 0], ["O", "4g", 0.153, 0.7314, 0], ["O", "4g", 0.1536, 0.5465, 0], ["O", "4h", 0.1192, 0.359, 0.5], ["O", "4h", 0.121, 0.9199, 0.5]], "relaxed_in": "r²SCAN+U (U = 1.7 eV on Mn)", "before_relaxation": {"source": "a measured one from the Crystallography Open Database", "space_group": "Pbam", "cell": {"a": 9.26, "b": 12.415, "c": 3.05}, "sites": [["Mn", "2a", 0, 0, 0], ["Mn", "2d", 0, 0.5, 0.5], ["Mn", "4g", 0.2407, 0.3842, 0], ["Mn", "4h", 0.0049, 0.2211, 0.5], ["B", "4g", 0.223, 0.64, 0], ["O", "4g", 0.128, 0.1431, 0], ["O", "4g", 0.1458, 0.7361, 0], ["O", "4g", 0.1474, 0.5428, 0], ["O", "4h", 0.1071, 0.3583, 0.5], ["O", "4h", 0.1115, 0.9191, 0.5]]}}, "notes_on_the_results": {"notes": ["Its volume ends 6% larger than in the measured structure from which it began, which is beyond the usual error.", "Through its 6 O, each Mn shares edges with 6 to 8 Mn, and corners with 2 to 4 Mn (Mn–O–Mn 116 to 164°) and 2 to 4 B. Through its 3 O, B shares corners with 9 Mn.", "Another structure of this formula, one built by analogy with a form of Fe₃BO₅, in space group P2/m, lies 14 meV per atom above the crystal.", "The relaxed crystal is itself among the listed phases, one from the Materials Project, and the Materials Project or the COD lists a sample in its space group.", "In its magnetic order, a distortion shifts atoms by up to 0.06 Å, which is averaged out in the structure that is given. Before that averaging, Mn3 has 6 O at 1.94 to 2.25 Å.", "Occupations of the d shells' natural orbitals, out of 1 for each spin, with U = 1.7 eV on Mn: Mn1, majority 1.00 × 2, 0.99, 0.96, 0.94 and minority 0.11, 0.10, 0.04, 0.03 × 2; Mn2, majority 1.00, 0.99 × 4 and minority 0.10, 0.09, 0.03 × 2, 0.02; Mn3, majority 1.00 × 2, 0.99 × 2, 0.55 and minority 0.21, 0.14, 0.08, 0.06, 0.05; Mn4, majority 1.00 × 2, 0.99 × 2, 0.97 and minority 0.10, 0.09, 0.03 × 3.", "The electrons with a U may settle in several states, and this is the lowest that a search found in this cell."]}, "run_times": {"relaxation_and_ground_state": ["The learned potential PET-OMat, first guess at the structure, which DFT may not use (36 atoms): 11 s on 4 vCPUs (AMD EPYC).", "r²SCAN+U single point, 4 runs (36 atoms, 24 k-points, spin-polarised): 31 to 61 s each on 4 vCPUs (AMD EPYC), summing to 2.9 min.", "r²SCAN+U single point, 77 runs (spin-polarised): from 13 s (36 atoms, 60 k-points, light settings) to 2.4 min (72 atoms, 48 k-points) on 16 vCPUs (AMD EPYC), summing to 42 min.", "r²SCAN+U search for the lowest filling of the orbitals, 3 runs (spin-polarised, light settings): from 77 s (72 atoms, 4 k-points) to 3.0 min (36 atoms, 10 k-points) on 4 vCPUs (AMD EPYC), summing to 6.3 min.", "r²SCAN+U relaxation, 5 runs (spin-polarised): from 67 s (36 atoms, 108 k-points, 8 steps) to 4.6 min (72 atoms, 45 k-points, 9 steps) on 16 vCPUs (AMD EPYC), summing to 10 min.", "r²SCAN+U single point with band energies, 2 runs (72 atoms, 48 k-points, spin-polarised): 2.3 min (bands at 18 k-points) and 4.2 min (bands at 55 k-points) on 16 vCPUs (AMD EPYC).", "Together these used 16 vCPU-hours."]}}